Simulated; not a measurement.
{"formula": "SrAu2Zn2In", "space_group": "P-3m1", "property": "relaxed structure and formation energy", "method": {"name": "r²SCAN", "program": "dft", "known_error": "On alloys and other crystals with few anions or none in our tests, it missed measured formation enthalpies by 0.05 eV per atom and volumes by 1.5% on average. Its competing phases and elements may have used any of our builds. Put on one zero, their energies agreed within 0.13 meV per atom in nine of ten, but about one magnetic run in fifty ended in another state."}, "notes": ["A learned potential took the relaxation's first steps, and DFT finished it. No distortion of lower symmetry was looked for, except any that an order of spins or orbitals brings, so the crystal may be unstable against one.", "The values with spin–orbit coupling rest on a further run, with no atom moved. All the others leave it out.", "The hull is built from a list of measured and predicted phases of these elements, in the same method. Most of those were relaxed by a learned potential and then loosely by DFT, which in a few left the potential's cell as it was.", "In our tests the cohesive energies of 22 transition metals missed by 0.4 eV per atom on average, and a compound carries its elements' errors in proportion.", "The states at the Fermi level are averaged over about 0.1 eV.", "The formation energy is relative to fcc Sr (ferromagnetic in r²SCAN, unlike the real metal; the moments lower that metal by about 8 meV per Sr atom), fcc Au, hcp Zn and tetragonal In.", "Our list of phases has no other structure of this formula, so none was compared."], "values": {"formation_energy_eV_per_atom": -0.475, "energy_above_hull_meV_per_atom": 47, "cohesive_energy_eV_per_atom": 2.81, "band_gap_eV": 0.0, "states_at_fermi_level_per_eV_per_atom": 0.34, "unenhanced_sommerfeld_coefficient_mJ_per_K2_per_mol_of_atoms": 0.8, "density_g_per_cm3": 9.31, "volume_Å3_per_atom": 21.61, "magnetic_order": "none", "formation_energy_with_spin_orbit_eV_per_atom": -0.484, "band_gap_with_spin_orbit_eV": 0.0, "states_at_fermi_level_with_spin_orbit_per_eV_per_atom": 0.35, "dimensions_of_bonding": 3, "is_polar": false, "nearest_neighbours_Å": {"Au–Zn": 2.59, "Zn–In": 2.99, "Sr–Au": 3.41}, "neighbours": {"Sr": "6 Au at 3.41 Å, 6 Zn at 3.41 Å and 2 In at 3.72 Å", "Au": "4 Zn (3 at 2.59 and 1 at 3.01 Å), 3 In at 3.00 Å and 3 Sr at 3.41 Å", "Zn": "4 Au (3 at 2.59 and 1 at 3.01 Å), 3 In at 2.99 Å and 3 Sr at 3.41 Å", "In": "6 Zn at 2.99 Å, 6 Au at 3.00 Å and 2 Sr at 3.72 Å"}, "shortest_distances_of_other_pairs_Å": {"Zn–Zn": 3.96, "Au–Au": 3.97}, "lowest_mixture_of_other_formulas": [{"formula": "Sr2Au3In4", "space_group": "P-62m", "share_of_atoms": 0.375, "formation_energy_eV_per_atom": -0.649, "structure_is_from": "the Materials Project"}, {"formula": "SrAu4Zn9", "space_group": "I4/mcm", "share_of_atoms": 0.308, "formation_energy_eV_per_atom": -0.346, "structure_is_by_analogy": true}, {"formula": "SrAu2Zn2", "space_group": "I4/mmm", "share_of_atoms": 0.301, "formation_energy_eV_per_atom": -0.558, "structure_is_from": "OQMD"}, {"formula": "Sr4Zn51", "space_group": "R-3", "share_of_atoms": 0.016, "formation_energy_eV_per_atom": -0.219, "structure_is_from": "the Materials Project"}], "energy_above_that_mixture_meV_per_atom": 47}, "structure": {"cell": {"a": 4.485, "c": 7.446}, "sites": [["Sr", "1a", 0, 0, 0], ["Au", "2d", "1/3", "2/3", 0.2977], ["Zn", "2d", "1/3", "2/3", 0.7016], ["In", "1b", 0, 0, 0.5]], "relaxed_in": "r²SCAN", "before_relaxation": {"source": "a calculated one from the Alexandria database", "space_group": "P-3m1", "cell": {"a": 4.582, "c": 7.322}, "sites": [["Sr", "1a", 0, 0, 0], ["Au", "2d", "1/3", "2/3", 0.2942], ["Zn", "2d", "1/3", "2/3", 0.7036], ["In", "1b", 0, 0, 0.5]]}}, "notes_on_the_results": {"notes": ["No lower state came from starting with parallel spins."]}, "run_times": {"relaxation_and_ground_state": ["The learned potential PET-MAD, first guess at the structure, which DFT may not use (6 atoms): 10 s on 4 vCPUs (AMD EPYC).", "r²SCAN single point, 5 runs (6 atoms): from 7 s (288 k-points, light settings) to 14 s (847 k-points) on 4 vCPUs (AMD EPYC), summing to 50 s.", "r²SCAN relaxation (6 atoms, 320 k-points, 5 steps): 14 s on 4 vCPUs (AMD EPYC).", "r²SCAN relaxation (6 atoms, 847 k-points, 4 steps): 11 s on 16 vCPUs (AMD EPYC).", "r²SCAN single point with band energies (6 atoms, 450 k-points, bands at 202 k-points): 21 s on 4 vCPUs (AMD EPYC).", "r²SCAN single point with density of states (6 atoms, 196 k-points, 1,568-point k-mesh for the density of states): 12 s on 4 vCPUs (AMD EPYC).", "r²SCAN+SOC single point with density of states (6 atoms, 196 k-points, 1,568-point k-mesh for the density of states): 12 s on 16 vCPUs (AMD EPYC).", "Together these used 13 vCPU-minutes."]}}